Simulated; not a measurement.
{"formula": "CaTaSbO6", "space_group": "P-31c", "property": "lattice thermal conductivity", "of": {"temperature_K": 300}, "method": {"name": "the phonons' Boltzmann equation with three-phonon, four-phonon and isotope scattering, and wave-like tunnelling between branches, on forces from r²SCAN", "program": "The DFT code, phono3py 4.13 and FourPhonon 1.3, with our own scripts for the force constants", "known_error": "In our test of r²SCAN near 300 K on 44 crystals that are bonded in three dimensions, it lay typically 13% above single crystals' measured values and 50% above polycrystals', and one in ten was off by a factor of 2."}, "notes": ["The crystal is taken as perfectly ordered, and any mixing of its elements on one kind of site, as in a solid solution, would usually lower the conductivity, and greatly if their masses differ widely.", "The conductivity is a mean over directions, for the perfect lattice as it is at 0 K, whether or not that survives to this temperature.", "The force constants were fitted to the forces in 78 randomly displaced supercells, with Born charges found by perturbation theory with r²SCAN.", "The strongest bonds set the cubic forces' share, which says little of a loosely held atom.", "The carriers' medians are weighted by the heat that each mode carries, and that of the free path needn't be the product of the other two. These medians follow whichever modes still carry the heat, so more scattering can raise them.", "The carriers' speed along a direction is only its part that way, and the figures that name no direction are of the mean.", "Branches are counted from the lowest at each wavevector.", "The phonons' mesh has 405 wavevectors, and a listed mode's share of the heat is that of all its equivalent wavevectors together. The modes nearest Γ also stand for the longer waves that the mesh misses, so their shares, and those of the lowest frequencies, depend on the mesh.", "Tunnelling between branches is in the conductivity, and is left out of the shares of the heat and of the medians.", "Wavevectors q are in the reciprocal axes of the conventional cell.", "The values leave out spin–orbit coupling.", "The remaining notes are on the crystal's structure and ground state.", "In a wide-gap oxide of Ti, V, Nb, Ta, Mo or W, the gap in r²SCAN is typically 0 to 15% below the measured edge of absorption, by our tests."], "structure": {"cell": {"a": 5.287, "c": 9.955}, "sites": [["Ca", "2b", 0, 0, 0], ["Ta", "2c", "1/3", "2/3", 0.25], ["Sb", "2d", "2/3", "1/3", 0.25], ["O", "12i", -0.001, 0.3705, 0.1413]], "relaxed_in": "r²SCAN", "starting_structure": "a calculated one from the Alexandria database"}, "values": {"conductivity_W_per_m_K": 6.4, "conductivity_by_axis_W_per_m_K": {"a": 8.0, "b": 8.0, "c": 3.2}, "isotopically_pure_conductivity_W_per_m_K": 6.4, "conductivity_in_100_nm_grains_W_per_m_K": 4.2, "conductivity_by_axis_within_one_100_nm_grain_W_per_m_K": {"a": 5.2, "b": 5.2, "c": 2.2}, "frequency_below_which_heat_is_carried_in_100_nm_grains_cm-1": {"50%": 79, "90%": 213}, "percent_of_heat_by_the_lowest_three_branches_in_100_nm_grains": 44, "lattice_thermal_diffusivity_mm2_per_s": 2.8, "isochoric_heat_capacity_MJ_per_m3_K": 2.31, "heat_carriers": {"median_free_path_nm": 35, "median_speed_km_per_s": 2.9, "median_lifetime_ps": 13, "percent_of_heat_capacity_that_carries_half_the_heat": 0.89}, "heat_carriers_along_the_best_direction": {"median_speed_km_per_s": 2.5, "median_lifetime_ps": 12, "percent_of_heat_capacity_that_carries_half_the_heat": 0.54}, "heat_carriers_along_the_worst_direction": {"median_speed_km_per_s": 1.5, "median_lifetime_ps": 14, "percent_of_heat_capacity_that_carries_half_the_heat": 0.6}, "frequency_below_which_heat_is_carried_cm-1": {"50%": 58, "90%": 172}, "percent_of_heat_by_frequency_cm-1": {"0 to 50": 24, "50 to 100": 49, "100 to 150": 16, "150 to 200": 4, "200 to 250": 2, "250 to 300": 2, "over 300": 3}, "percent_of_heat_by_branch": {"1": 15, "2": 16, "3": 26, "4": 4, "5": 8, "6": 5, "7 to 54": 27}, "modes_that_carry_the_most_heat": [{"branch": 3, "at": "q = (1/9, 0, 0)", "equivalent_wavevectors": 6, "frequency_cm-1": 52, "speed_km_per_s": 6.3, "lifetime_ps": 40, "percent_of_heat": 12.5}, {"branch": 3, "at": "q = (1/9, 0, 1/5)", "equivalent_wavevectors": 12, "frequency_cm-1": 57, "speed_km_per_s": 5.6, "lifetime_ps": 17, "percent_of_heat": 7.0}, {"branch": 2, "at": "q = (1/9, 0, 1/5)", "equivalent_wavevectors": 12, "frequency_cm-1": 31, "speed_km_per_s": 3.2, "lifetime_ps": 27, "percent_of_heat": 3.6}, {"branch": 1, "at": "q = (1/9, 0, 1/5)", "equivalent_wavevectors": 12, "frequency_cm-1": 29, "speed_km_per_s": 2.7, "lifetime_ps": 38, "percent_of_heat": 3.5}, {"branch": 2, "at": "q = (1/9, 0, 0)", "equivalent_wavevectors": 6, "frequency_cm-1": 28, "speed_km_per_s": 3.3, "lifetime_ps": 31, "percent_of_heat": 2.7}, {"branch": 1, "at": "q = (1/9, 0, 0)", "equivalent_wavevectors": 6, "frequency_cm-1": 20, "speed_km_per_s": 2.4, "lifetime_ps": 54, "percent_of_heat": 2.5}, {"branch": 5, "at": "q = (1/9, 1/9, 1/5)", "equivalent_wavevectors": 6, "frequency_cm-1": 86, "speed_km_per_s": 5.2, "lifetime_ps": 17, "percent_of_heat": 2.4}, {"branch": 6, "at": "q = (1/9, 1/9, 0)", "equivalent_wavevectors": 6, "frequency_cm-1": 88, "speed_km_per_s": 5.6, "lifetime_ps": 12, "percent_of_heat": 2.1}], "heat_capacity_weighted_anharmonic_linewidth_percent_of_frequency": 1.6, "cubic_forces_at_classical_thermal_displacements_percent_of_harmonic": 14, "four_phonon_percent_of_heat_carrying_phonons_scattering": 5, "tunnelling_percent_of_conductivity": 5}, "ground_state": {"method": "r²SCAN", "program": "dft", "energy_above_hull_meV_per_atom": 63, "magnetic_order": "none"}, "notes_on_the_results": {"notes": ["The conductivity would be 6% higher without four-phonon scattering, and unchanged in the relaxation-time approximation.", "Our own correction for the longest sound waves, which phono3py's mesh samples poorly, gives 14% of the conductivity.", "The grains' walls are taken to scatter every phonon. The conductivity in grains includes 0.29 W/(m K) of tunnelling, which was calculated again with the walls' scattering added to the modes' widths. The values by axis within one grain include tunnelling.", "Tunnelling isn't calculated again for the mean values without four-phonon scattering and with one isotope of each element, but is held at 0.30 W/(m K).", "By the fitted force constants, the lowest optical mode at Γ is 63 cm⁻¹, moving the atoms mostly perpendicular to c, with 48% of its kinetic energy on Ta, 30% on Sb and 22% on O; and the lowest mode of the waves that double the cell, at A, is 41 cm⁻¹, moving the atoms mostly perpendicular to c, with 44% of its kinetic energy on Ta, 28% on Sb and 22% on O. A mode can be low because its atoms are heavy, so these shares needn't show which atom is held most loosely.", "A separate calculation of its harmonic spectrum, by frozen waves, found no imaginary mode at its own wavevectors."]}, "run_times": {"this_property": ["Drawing of randomly displaced supercells: 2 s on 4 vCPUs (AMD EPYC).", "r²SCAN single point, 76 runs: from 7 s (54 atoms, 2×2×2 k-mesh) to 21 s (90 atoms, 2×2×2 k-mesh) on 16 vCPUs (AMD EPYC), summing to 16 min.", "r²SCAN single point, 6 runs (54 atoms, 6 k-points): 13 to 22 s each on 4 vCPUs (AMD EPYC), summing to 99 s.", "r²SCAN DFPT permittivity and Born charges with their ground state (18 atoms, 48 k-points, further k-points of its own for the field's response): 13 s on 16 vCPUs (AMD EPYC).", "phono3py and FourPhonon, phonon Boltzmann transport with three-phonon scattering and randomly sampled four-phonon processes, after a fit of force constants to given forces (18 atoms, 405 three-phonon q-points): 4.3 min on 16 vCPUs (AMD EPYC).", "Together these used 5.5 vCPU-hours."]}}